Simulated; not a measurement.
{"formula": "NdAlGe", "space_group": "I4_1md", "property": "sound speeds, the Debye temperature, and rough estimates of the thermal conductivity", "method": {"name": "Christoffel's equation for sound, starting from the crystal as relaxed in r²SCAN", "program": "VASP 6.6.1", "run_in": "r²SCAN", "by_quantity": ["Debye temperature, longitudinal speed of sound, transverse speed of sound: r²SCAN, from the elastic constants"], "in_general": "The elastic constants, from strained cells in the ground state's own method, give the speeds and the Debye temperature. Cahill's model gives the conductivity of a glass, and Slack's formula a rough one for the crystal, with no scattering calculated and the anharmonicity guessed from Poisson's ratio. In our test on 51 measured crystals, with r²SCAN's elastic constants, Slack's was typically off by a factor of 2.6, either way. The ground state's own program gives the stresses. Our own scripts fit the elastic constants to them, and apply the published formulas.", "caveats": ["Our PAW files hold the 4f electrons of Nd in the core, as those of a trivalent ion, so its 4f moments and levels are left out unless a method treats that shell by name."]}, "values": {"longitudinal_sound_speed_of_a_polycrystal_in_km/s": 5.14, "shear_sound_speed_of_a_polycrystal_in_km/s": 3.1, "Debye_mean_of_the_sound_speeds_in_km/s": 3.41, "highest_sound_speed_in_any_direction_in_km/s": 5.54, "lowest_sound_speed_in_any_direction_in_km/s": 2.65, "acoustic_impedance_of_a_polycrystal_in_MRayl": 31.2, "Debye_temperature_from_the_elastic_constants_in_K": 361, "least_lattice_thermal_conductivity_at_300_K_by_Cahill's_model_in_W/(m_K)": 0.73, "lattice_thermal_conductivity_at_300_K_by_Slack's_formula_in_W/(m_K)": null}, "structure": {"cell": {"a": 4.267, "c": 14.662}, "sites": [["Nd", "4a", 0, 0, 0], ["Al", "4a", 0, 0, 0.416], ["Ge", "4a", 0, 0, 0.5822]], "relaxed_in": "r²SCAN", "starting_structure": "a calculated one from the Materials Project"}, "notes_on_the_results": {"notes": ["Sound, from the elastic constants by VASP's r²SCAN: in a polycrystal 5.14 km/s lengthwise and 3.10 in shear, from a bulk modulus of 82.8 GPa, a shear modulus of 58.2 GPa and a density of 6.07 g/cm³. Its acoustic impedance is 31.2 MRayl.", "The three waves' speeds in km/s are 4.68, 3.43 and 3.20 along a; 5.54, 3.20 and 3.20 along c. Over all directions they range from 2.65 to 5.54.", "Debye temperature: 361 K, from a mean speed of 3.41 km/s, which is over the single crystal's directions and weights the slowest waves most.", "Cahill's model gives 0.73 W/(m K) at 300 K for the conductivity that its lattice would have as a glass, which is roughly the least that it could have.", "In r²SCAN it is a metal, whose electrons carry and scatter heat, so Slack's estimate is left out."]}, "run_times": {"this_calculation": ["The learned potential PET-OMat, finite-difference Hessian to precondition DFT's relaxation, 4 runs (6 atoms): 13 to 18 s each on 4 vCPUs (AMD EPYC), summing to 63 s.", "VASP, r²SCAN relaxation in a fixed cell for the elastic constants, 4 runs (6 atoms, 16×16×16 k-mesh, 3 steps): 15 to 46 min each on 32 vCPUs, summing to 1.7 h.", "Together these used 55 vCPU-hours."]}}